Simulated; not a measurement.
{"formula": "PbIn2S4", "space_group": "Pnma", "property": "effective masses", "method": {"name": "r²SCAN without spin–orbit coupling or phonons, as the bare bands' conductivity masses, averaged over each edge's carriers at 300 K", "program": "The DFT code and BoltzTraP2 26.3.1", "known_error": "In our tests against HSE06 with spin–orbit coupling, r²SCAN's mean masses were 8% off for the electrons of 12 semiconductors and 13% off for the holes of nine, which were mostly too light."}, "notes": ["A carrier's mass is the harmonic mean over directions.", "The distance to the next band is the least at one k-point, among the states within 0.1 eV of the edge.", "Spin–orbit coupling on its heavy atoms can change the masses markedly.", "Coordinates of k are in the reciprocal axes of the conventional cell.", "The remaining notes are on the crystal's structure and ground state.", "With spin–orbit coupling a gap in r²SCAN is usually too narrow, so it needn't be nearer the real one than the gap without."], "caution": "The crystal's structure or ground state is in some doubt; see the notes after the results.", "values": {"electron_mass_mₑ": 0.82, "electron_masses_by_direction_mₑ": {"along b": 0.56, "along c": 0.93, "along a": 1.3}, "electron_density_of_states_mass_mₑ": 1.7, "effective_density_of_conduction_states_at_300_K_per_cm3": 5.7e+19, "conduction_bottom_at": "zone-boundary point k = (0, 0.5, 0)", "distance_to_the_next_conduction_band_eV": 0.0, "hole_mass_mₑ": 1.8, "hole_masses_by_direction_mₑ": {"along b": 1.3, "along c": 2.1, "along a": 2.5}, "hole_density_of_states_mass_mₑ": 2.3, "effective_density_of_valence_states_at_300_K_per_cm3": 8.5e+19, "valence_top_at": "Γ", "distance_to_the_next_valence_band_eV": 0.0}, "structure": {"cell": {"a": 11.902, "b": 3.867, "c": 13.746}, "sites": [["Pb", "4c", 0.2541, 0.25, 0.1621], ["In", "4c", 0.0689, 0.25, 0.3872], ["In", "4c", 0.0802, 0.25, 0.9018], ["S", "4c", 0.0882, 0.25, 0.5724], ["S", "4c", 0.2946, 0.25, 0.8363], ["S", "4c", 0.3768, 0.25, 0.528], ["S", "4c", 0.4629, 0.25, 0.2807]], "relaxed_in": "r²SCAN", "starting_structure": "a measured one from the Crystallography Open Database"}, "ground_state": {"method": "r²SCAN", "program": "dft", "energy_above_hull_meV_per_atom": 0, "magnetic_order": "none"}, "notes_on_the_results": {"notes": ["Two bands meet at the conduction bottom, to within 5 meV.", "The remaining notes are on the crystal's structure and ground state.", "The crystal's relaxation moved far from the starting structure.", "Learned potentials relaxed some other structures of this formula and put them higher, and DFT didn't calculate them, so one may still be lower.", "Spin–orbit coupling narrows the gap in r²SCAN little, if at all. In our tests on such compounds of Pb, Bi or Po, that gap was typically 20 to 30% narrower than HSE06's, which may itself be too wide."]}, "run_times": {"this_property": ["r²SCAN single point with band energies, 6 runs (28 atoms, 20 k-points): from 15 s (bands at 28 k-points) to 74 s (bands at 320 k-points) on 16 vCPUs (AMD EPYC), summing to 4.7 min.", "r²SCAN single point with band energies (28 atoms, 20 k-points, bands at 1 k-point): 16 s on 4 vCPUs (AMD EPYC).", "BoltzTraP2, band interpolation and Boltzmann transport (28 atoms, 12 bands, 631 irreducible k-points): 16 s on 4 vCPUs (Intel Xeon).", "Together these used 78 vCPU-minutes."]}}